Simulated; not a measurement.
{"formula": "La4SbTe3", "space_group": "Cmmm", "property": "optical response and colour of a metal", "method": {"name": "r²SCAN+rVV10", "program": "dft", "known_error": "In our tests on 21 metals, its reflectance near 633 nm missed the measured one by 4 percentage points in the median, but by 19 to 28 in copper, TiN and AuAl₂, and in an earlier test by 38 in VN."}, "notes": ["The spectrum is that of independent particles, without local fields or spin–orbit coupling. The free electrons' damping isn't calculated, but taken as 0.1 eV. The transitions between bands are smeared by 0.1 eV, and their lifetimes, which would smooth peaks and dips, are left out.", "A reflectance is a flat surface's at normal incidence, and the colour is that of its mirror reflection in daylight. They and ε are means over polarisations. The film is free-standing and has that mean ε, and the sunlight is AM1.5G. The sphere is far smaller than the wavelength, and a value for a range is a mean over photon energy.", "r²SCAN+rVV10 misplaces the f levels of La, so the transitions from or to them are unreliable.", "The lowest plasmon is taken as the first energy at which ε₁ rises through zero with an ε₂ under 2, or under 5 if that zero is sharp. The strongest peak of energy loss can lie far higher. Over 8 eV ε₁ often grazes zero, so the plasmon can be many eV wide, and another zero could have counted. Its energy hasn't been tested against measurement."], "values": {"unscreened_plasma_energy_of_free_electrons_eV": 4.25, "least_unscreened_plasma_energy_over_polarisations_eV": 4.18, "polarisation_of_plasmon_and_onset": "none, as they are those of the mean ε", "lowest_plasmon_eV": 10.59, "interband_onset_eV": null, "reflectance_percent": {"450 nm": 26, "550 nm": 21, "633 nm": 21, "650 nm": 20}, "permittivity_at_633_nm": {"ε1": 4.3, "ε2": 4.0}, "interband_ε2": {"0.5 eV": 3.4, "0.75 eV": 1.2, "1 eV": 0.93, "1.25 eV": 1.4, "1.5 eV": 1.9, "2 eV": 4.0, "3 eV": 5.4, "5 eV": 9.4}, "colour_CIELAB": {"L*": 54, "a*": 2, "b*": -6, "C*": 7}, "sunlight_absorbed_by_an_opaque_piece_percent": 58, "daylight_through_a_10_nm_film_percent": 64, "width_of_hyperbolic_range_eV": 0.0, "absorption_of_a_small_sphere_in_water_um2_per_um3": {"400 to 700 nm": 12, "700 to 1350 nm": 22}, "mean_interband_ε2_from_800_to_2500_nm": 1.5}, "structure": {"cell": {"a": 9.162, "b": 12.958, "c": 4.582}, "sites": [["La", "4g", 0.2555, 0, 0], ["La", "4j", 0, 0.253, 0.5], ["Sb", "2c", 0.5, 0, 0.5], ["Te", "2d", 0, 0, 0.5], ["Te", "4e", 0.25, 0.25, 0]], "relaxed_in": "r²SCAN+rVV10", "starting_structure": "a calculated one from the Alexandria database"}, "ground_state": {"method": "r²SCAN+rVV10", "program": "dft", "energy_above_hull_meV_per_atom": 0, "magnetic_order": "none"}, "notes_on_the_results": {"notes": ["The free electrons' plasma energy is 4.25 eV (4.2 along a, 4.2 along b and 4.3 along c). The mean ε₁ first rises through zero at 1.51 eV, but with an ε₂ of 2.4 that is too damped to count as a plasmon. With such a loss a zero counts only if its width is under a fifth of its energy, and this one's width is 0.35 eV. The lowest zero that is sharp, or has little loss, is the plasmon at 10.59 eV.", "Up to 8 eV, the mean ε₂ of the transitions between bands has a local peak of 9.9 at 4.9 eV. It is already over 1 at 0.3 eV, the lowest energy that is looked at, so no onset is given. But it falls under 1 higher up. Counting only energies below 5 eV, it stays there longest from 0.88 eV, and that stretch ends at 1.11 eV. A clear window, in which it stays under 1 just above the plasmon, is looked for only where the plasmon lies under 5 eV.", "Between 0.5 and 5 eV, a small sphere of it in water absorbs with its most prominent peak at 1.29 eV, where its cross-section for each volume is 59 μm² per μm³ and ε is −3.5 + 2.3i. The sphere's plasmon needs ε₁ near −3.5 and a small ε₂.", "From 5.81 eV to 6.01 eV, ε₁ is negative for one polarisation and positive for another. But to count as hyperbolic it has to be larger in size than ε₂ in both, and no such range is 0.05 eV wide. Within that stretch it comes nearest at 5.93 eV, where ε is 0.23 + 7.8i along a, −0.15 + 7.5i along b and −0.20 + 7.8i along c."]}, "run_times": {"this_property": ["r²SCAN+rVV10 single point with independent-particle optics (8 atoms, 240 k-points, 120-point k-mesh for the optics, 176 bands, k·p interpolation between the k-points): 3.9 min on 4 vCPUs (Intel Xeon)."]}}